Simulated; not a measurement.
{"formula": "ScZrRu", "space_group": "Cmcm", "property": "Bader charges", "method": {"name": "r²SCAN, with Bader's analysis of the density", "program": "our DFT code", "known_error": "In our tests on over 100 crystals, our DFT code's and VASP's mean charges of an element differed by 0.01 e in the median, and by about 0.3 e at most, in perchlorates, where our DFT code's match a calculation with all the electrons."}, "notes": ["A Bader charge is not an oxidation state: in a salt it's usually smaller, and in an alloy it also counts how the atoms share the space.", "Our own script averages the atoms' charges, and gives any maximum of the density on a bond between two like atoms of a non-metal or metalloid to those atoms.", "Electrons between the atoms, as in an electride, count as an atom's unless the density has a maximum there."], "structure": {"cell": {"a": 3.322, "b": 14.212, "c": 4.852}, "sites": [["Sc", "4c", 0, 0.0729, 0.25], ["Zr", "4c", 0, 0.7776, 0.25], ["Ru", "4c", 0, 0.4204, 0.25]], "relaxed_in": "r²SCAN", "starting_structure": "a calculated one from the Alexandria database"}, "values": {"mean_charges_e": {"Sc": 1.48, "Zr": 0.49, "Ru": -1.97}, "mean_basin_volumes_Å3": {"Sc": 11.2, "Zr": 19.7, "Ru": 26.4}}, "ground_state": {"method": "r²SCAN", "program": "our DFT code", "energy_above_hull_meV_per_atom": 37, "magnetic_order": "none"}, "run_times": {"this_property": ["Our DFT code, r²SCAN single point with Bader charges (6 atoms, 750 k-points): 23 s on 4 vCPUs (AMD EPYC)."]}}